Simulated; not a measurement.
{"formula": "Y5Co2", "space_group": "C2/c", "property": "altermagnetism and spin splitting", "method": {"name": "r²SCAN", "program": "dft", "known_error": "Its classing of a given order agreed with a second analysis for all 137 antiferromagnets in our tests, so it is as sure as the calculated order and structure."}, "notes": ["The remaining notes are on the crystal's structure and ground state.", "r²SCAN puts the magnetic metals Cr, Fe and Co too low in energy beside many of their compounds, so one that has been made can seem unstable, most of all where that element is among its competing phases.", "r²SCAN can give a metal moments that are too large, or that the real one lacks, and can choose the wrong order."], "values": {"is_altermagnet": false, "largest_spin_moment_within_a_sphere_μB": 0.94, "best_other_order_less_best_altermagnet_meV_per_magnetic_atom": -10}, "structure": {"cell": {"a": 15.989, "b": 6.416, "c": 6.98, "beta": 96.52}, "sites": [["Y", "4e", 0, 0.0676, 0.25], ["Y", "8f", 0.0943, 0.3907, 0.9122], ["Y", "8f", 0.2156, 0.068, 0.3157], ["Co", "8f", 0.1121, 0.2166, 0.5734]], "relaxed_in": "r²SCAN", "starting_structure": "a calculated one from the Open Quantum Materials Database"}, "ground_state": {"method": "r²SCAN", "program": "dft", "energy_above_hull_meV_per_atom": 34, "magnetic_order": "antiferromagnetic"}, "notes_on_the_results": {"notes": ["In the calculated order, spins are opposed in all of the Co–Co pairs at 4.46 Å and in all at 4.56 Å. The real crystal's pattern can be another.", "It isn't an altermagnet, since an inversion takes one spin's atoms to the other's, which makes the two spins' bands the same at every k-point. Of the orders that were searched, the best altermagnet lies 10 meV per Co higher. That compares the best order of each sort on the structure and k-points of the search's rougher runs, and so leaves out what each gains by relaxing."]}}